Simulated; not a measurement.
{"series": "W through sheets with a six-atom hole (one ring) whose 6 rim atoms each carry one H", "what_changes": "the sheet", "about": "These values are gathered from the members' own records, and the series may have further members that aren't given here. A pair of members is compared in the methods that have both. The methods disagree on it if two put it in opposite orders, each by more than any stated margin, and it's otherwise too close to tell if one is within that margin. Signs are counted likewise. A percentage is null where the mean size is within the margin. Agreement between methods doesn't show that they're right.", "quantities": [{"quantity": "the barrier for one neutral atom to pass through, from where it lands on the upper face (0 where it falls into the opening; a low one can hide a deep trap, as it leaves out the energy to get away), in eV", "methods_and_checks": ["Plane-wave PAW DFT in our DFT code, on a neutral, free-standing sheet. r²SCAN+rVV10 (in TaS₂ and NbS₂, rev-vdW-DF2) relaxed the minima and paths, which the learned potential PET-MAD-S 1.6 proposed, and the other functionals are single points at its structures. The barriers are unchecked, as we found no measured one for a metal's passage through a known opening. Against related measurements, mostly on supported sheets or bulk crystals, r²SCAN+rVV10 missed two of our marks. Taking a top under the free atom's energy plus 0.3 eV as passable, it gave 4 of 5 reported outcomes (3 of them inferred with DFT's help), but not the only one that was blocked, Au at bilayer silica. For K on graphene it gave a binding 46% (0.46 eV) stronger, and a height just over 7% lower, than those on graphite, against marks of 25% and 7%. It met our marks on 6 bond lengths in graphene's holes (1.2% off on average; 4 are EXAFS fits of N-doped carbon powders) and on adatoms' sites and magnetism (5 of 6 right, but not Co's site). The search can miss a lower path or minimum. A second one, with other random starts and twice the effort, moved 5 of 58 random cases' barriers by over 0.1 eV: one down by 0.4 eV (53%), and four up by 8 to 14%. Another learned potential led DFT to a barrier over 0.1 eV lower in 2 of 27 (by 4 to 5%), and to such a deeper minimum in 1 of 28 (by 7% of its binding). Cells about twice as large moved 10 barriers by 0.05 eV on average (1.5% of their mean, but 45% of the smallest), and their binding energies by up to 7%, though the cases that depend most on the k-mesh weren't among them. In 4 cases VASP, on the same structures, differed by up to 0.02 eV in the barrier (at most 8%) and up to 0.13 eV in the binding energy (29% of that one)."], "members": [{"member": "graphene", "note": "A trap lies on the path, out of which the atom has to climb about 2.3 eV in r²SCAN+rVV10, more than the barrier from above.", "r²SCAN+rVV10": 0.65, "HSE06+rVV10": 0.85, "rev-vdW-DF2": 0.62, "RPBE": 0.75}, {"member": "monolayer h-BN", "note": "A trap lies on the path, out of which the atom has to climb about 3.1 eV in r²SCAN+rVV10, more than the barrier from above. In r²SCAN+rVV10 the cell's moment is 6 μB at the upper landing and 4 at the top, so the barrier assumes that the spin changes freely on the way. The top is a crossing of two electronic states, and not a smooth saddle. Other functionals would put that crossing elsewhere, so their single points there are probably too low.", "r²SCAN+rVV10": 0.28, "HSE06+rVV10": 0.28, "rev-vdW-DF2": 0.07, "RPBE": 0.22}], "agreement": {"margin": 0.1, "all methods": {"on_each_member's_sign": {"agree": 1, "disagree": 0, "too_close_to_tell": 1}, "on_each_pair's_order": {"agree": 1, "disagree": 0}}, "HSE06+rVV10 against r²SCAN+rVV10": {"on_each_member's_sign": {"agree": 2, "disagree": 0}, "on_each_pair's_order": {"agree": 1, "disagree": 0}, "mean_difference": 0.1, "mean_absolute_difference_as_percent_of_the_mean_size": 21.5, "mean_absolute_difference_in_changes_between_members_as_percent_of_their_mean_size": 54.1}, "rev-vdW-DF2 against r²SCAN+rVV10": {"on_each_member's_sign": {"agree": 1, "disagree": 0, "too_close_to_tell": 1}, "on_each_pair's_order": {"agree": 1, "disagree": 0}, "mean_difference": -0.12, "mean_absolute_difference_as_percent_of_the_mean_size": 25.8, "mean_absolute_difference_in_changes_between_members_as_percent_of_their_mean_size": 48.6}, "RPBE against r²SCAN+rVV10": {"on_each_member's_sign": {"agree": 2, "disagree": 0}, "on_each_pair's_order": {"agree": 1, "disagree": 0}, "mean_difference": 0.02, "mean_absolute_difference_as_percent_of_the_mean_size": 17.2, "mean_absolute_difference_in_changes_between_members_as_percent_of_their_mean_size": 43.2}}}, {"quantity": "the atom's binding energy in the deepest minimum that was found at the opening with the sheet's atoms in their places, from the free atom (positive where it binds), in eV", "methods_and_checks": ["Plane-wave PAW DFT in our DFT code, on a neutral, free-standing sheet. r²SCAN+rVV10 (in TaS₂ and NbS₂, rev-vdW-DF2) relaxed the minima and paths, which the learned potential PET-MAD-S 1.6 proposed, and the other functionals are single points at its structures. The barriers are unchecked, as we found no measured one for a metal's passage through a known opening. Against related measurements, mostly on supported sheets or bulk crystals, r²SCAN+rVV10 missed two of our marks. Taking a top under the free atom's energy plus 0.3 eV as passable, it gave 4 of 5 reported outcomes (3 of them inferred with DFT's help), but not the only one that was blocked, Au at bilayer silica. For K on graphene it gave a binding 46% (0.46 eV) stronger, and a height just over 7% lower, than those on graphite, against marks of 25% and 7%. It met our marks on 6 bond lengths in graphene's holes (1.2% off on average; 4 are EXAFS fits of N-doped carbon powders) and on adatoms' sites and magnetism (5 of 6 right, but not Co's site). The search can miss a lower path or minimum. A second one, with other random starts and twice the effort, moved 5 of 58 random cases' barriers by over 0.1 eV: one down by 0.4 eV (53%), and four up by 8 to 14%. Another learned potential led DFT to a barrier over 0.1 eV lower in 2 of 27 (by 4 to 5%), and to such a deeper minimum in 1 of 28 (by 7% of its binding). Cells about twice as large moved 10 barriers by 0.05 eV on average (1.5% of their mean, but 45% of the smallest), and their binding energies by up to 7%, though the cases that depend most on the k-mesh weren't among them. In 4 cases VASP, on the same structures, differed by up to 0.02 eV in the barrier (at most 8%) and up to 0.13 eV in the binding energy (29% of that one)."], "members": [{"member": "graphene", "note": "In r²SCAN+rVV10 a minimum with an atom of the sheet out of its place lies 1.65 eV deeper.", "r²SCAN+rVV10": 1.37, "HSE06+rVV10": 1.36, "rev-vdW-DF2": 1.61, "RPBE": 0.9}, {"member": "monolayer h-BN", "note": "In r²SCAN+rVV10 a minimum with an atom of the sheet out of its place lies 2.77 eV deeper. The top is a crossing of two electronic states, and not a smooth saddle. Other functionals would put that crossing elsewhere, so their single points there are probably too low.", "r²SCAN+rVV10": 0.48, "HSE06+rVV10": 0.42, "rev-vdW-DF2": 0.47, "RPBE": 0.01}], "agreement": {"margin": 0.1, "all methods": {"on_each_member's_sign": {"agree": 1, "disagree": 0, "too_close_to_tell": 1}, "on_each_pair's_order": {"agree": 1, "disagree": 0}}, "HSE06+rVV10 against r²SCAN+rVV10": {"on_each_member's_sign": {"agree": 2, "disagree": 0}, "on_each_pair's_order": {"agree": 1, "disagree": 0}, "mean_difference": -0.035, "mean_absolute_difference_as_percent_of_the_mean_size": 3.8, "mean_absolute_difference_in_changes_between_members_as_percent_of_their_mean_size": 5.6}, "rev-vdW-DF2 against r²SCAN+rVV10": {"on_each_member's_sign": {"agree": 2, "disagree": 0}, "on_each_pair's_order": {"agree": 1, "disagree": 0}, "mean_difference": 0.115, "mean_absolute_difference_as_percent_of_the_mean_size": 13.5, "mean_absolute_difference_in_changes_between_members_as_percent_of_their_mean_size": 28.1}, "RPBE against r²SCAN+rVV10": {"on_each_member's_sign": {"agree": 1, "disagree": 0, "too_close_to_tell": 1}, "on_each_pair's_order": {"agree": 1, "disagree": 0}, "mean_difference": -0.47, "mean_absolute_difference_as_percent_of_the_mean_size": 50.8, "mean_absolute_difference_in_changes_between_members_as_percent_of_their_mean_size": 0.0}}}]}